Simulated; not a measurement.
{"formula": "La5RhZn4", "space_group": "P4/mmm", "property": "Bader charges", "method": {"name": "r²SCAN, with Bader's analysis of the density", "program": "our DFT code", "known_error": "In our tests on over 100 crystals, our DFT code's and VASP's mean charges of an element differed by 0.01 e in the median, and by about 0.3 e at most, in perchlorates, where our DFT code's match a calculation with all the electrons."}, "notes": ["Sites are numbered by element in the order of the structure's list, and are given only where an element's atoms differ by 0.05 e or more.", "A Bader charge is not an oxidation state: in a salt it's usually smaller, and in an alloy it also counts how the atoms share the space.", "Our own script averages the atoms' charges, and gives any maximum of the density on a bond between two like atoms of a non-metal or metalloid to those atoms.", "Electrons between the atoms, as in an electride, count as an atom's unless the density has a maximum there."], "values": {"mean_charges_e": {"La": 1.17, "Rh": -1.54, "Zn": -1.08}, "charges_of_unlike_sites_e": {"La1": 1.11, "La2": 1.12, "La3": 1.25, "Zn1": -1.1, "Zn2": -1.05}, "mean_basin_volumes_Å3": {"La": 24.6, "Rh": 27.1, "Zn": 26.7}}, "structure": {"cell": {"a": 3.723, "c": 18.538}, "sites": [["La", "1a", 0, 0, 0], ["La", "2g", 0, 0, 0.2034], ["La", "2g", 0, 0, 0.4106], ["Rh", "1d", 0.5, 0.5, 0.5], ["Zn", "2h", 0.5, 0.5, 0.1019], ["Zn", "2h", 0.5, 0.5, 0.3035]], "relaxed_in": "r²SCAN", "starting_structure": "a calculated one from the Alexandria database"}, "ground_state": {"method": "r²SCAN", "program": "our DFT code", "energy_above_hull_meV_per_atom": 40, "magnetic_order": "none"}, "run_times": {"this_property": ["Our DFT code, r²SCAN single point with Bader charges (10 atoms, 507 k-points): 41 s on 4 vCPUs (AMD EPYC)."]}}